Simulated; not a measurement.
{"formula": "BeO", "space_group": "P6_3mc", "property": "quasiparticle band gap", "method": {"name": "G₀W₀ from r²SCAN, without phonons or spin–orbit coupling", "program": "dft", "known_error": "In our tests on 11 crystals to which it gave over 7 eV, G₀W₀ from r²SCAN missed the measured band gap by 0.45 eV on average and by up to 0.9, and was too wide in all five oxides and too narrow in three of four fluorides."}, "notes": ["Excitons absorb light below this gap: by some tens of meV in a covalent semiconductor, by up to several tenths of an eV in an oxide, and by 1 to 4 eV where molecular ions or separate groups, such as NO₂⁻ or VO₄³⁻, hold them.", "The DFT code gives the quasiparticle levels, and our own scripts extrapolate them in plane waves and k-points and interpolate them onto a denser mesh of k-points."], "structure": {"cell": {"a": 2.69, "c": 4.37}, "sites": [["Be", "2b", "1/3", "2/3", 0], ["O", "2b", "1/3", "2/3", 0.3777]], "relaxed_in": "r²SCAN", "starting_structure": "a measured one from the Crystallography Open Database"}, "values": {"band_gap_eV": 11.18, "gap_type": "direct", "valence_top_at": "Γ", "conduction_bottom_at": "Γ", "least_direct_gap_eV": 11.18, "numerical_error_eV": 0.06, "quasiparticle_weight_at_valence_top": 0.83, "quasiparticle_weight_at_conduction_bottom": 0.87, "gap_between_the_same_states_in_r²SCAN_eV": 8.55, "gap_between_the_same_states_with_bare_exchange_eV": 18.8}, "measured": ["The measured band gap is 10.6 eV, at an unstated temperature, taken here to be of the form with space group P6_3mc (quoted by McLeod et al., arXiv:0908.1581, 2009).", "A measured gap includes the effects of vibrations and of spin–orbit coupling, which usually narrow it, and an optical one is lower again by the exciton's binding. Where the gap is indirect, a value that isn't said to be direct or indirect may be the lowest direct gap.", "Measured: band gap 10.6 eV (wurtzite).", "Measured: band gap 10.5 eV.", "Measured: band gap 10.5 eV (wurtzite, approximate value)."], "ground_state": {"method": "r²SCAN", "program": "dft", "energy_above_hull_meV_per_atom": 0, "band_gap_eV": 8.55, "magnetic_order": "none"}, "notes_on_the_results": {"notes": ["On 245 k-points, with the screening and the empty bands cut off at 100 eV, G₀W₀'s gap is an unconverged 10.63 eV. Extrapolating the mesh, from 108 and 245 points, changes that by −0.01 eV. Extrapolating the basis, by runs with harder PAW files and cutoffs of up to 600 eV on a coarser mesh, changes it by +0.56 eV. The numerical error is about ±0.06 eV, mostly from the basis."]}, "run_times": {"this_property": ["G₀W₀@r²SCAN quasiparticle energies with their ground state, 6 runs (4 atoms): from 2 s (18 k-points, 70 bands, 100 eV screening cutoff) to 3.9 min (18 k-points, 924 bands, 600 eV screening cutoff) on 4 vCPUs (Intel Xeon), summing to 5.9 min.", "r²SCAN single point with band energies (4 atoms, 486 k-points, bands at 37 k-points): 1 s on 4 vCPUs (Intel Xeon).", "Together these used 24 vCPU-minutes."]}}